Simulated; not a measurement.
{"formula": "B2AsP", "space_group": "P-4m2", "property": "spin–orbit splittings at the band edges", "method": {"name": "r²SCAN with spin–orbit coupling", "program": "dft", "known_error": "In our tests on 11 semiconductors with no atom heavier than tellurium, r²SCAN's split-off energies were typically 5% under the measured ones (in Carrier and Wei, arXiv:cond-mat/0403409), while its gaps are usually too narrow, and its spin splittings have had only one test against measurement (Sakano et al., arXiv:1205.3005)."}, "notes": ["The bands, and so the gap, were made self-consistent with spin–orbit coupling, with no atom moved.", "Coordinates of k are in the reciprocal axes of the conventional cell.", "The remaining notes are on the crystal's structure and ground state.", "The gap in r²SCAN is typically 20 to 30% too narrow, by our tests."], "structure": {"cell": {"a": 3.293, "c": 4.661}, "sites": [["B", "2g", 0, 0.5, 0.2624], ["As", "1a", 0, 0, 0], ["P", "1c", 0.5, 0.5, 0.5]], "relaxed_in": "r²SCAN", "starting_structure": "a calculated one from the Alexandria database"}, "values": {"r²SCAN_gap_without_the_coupling_eV": 1.29, "r²SCAN_gap_with_the_coupling_eV": 1.25, "valence_top_at": "Γ", "conduction_bottom_at": "near k = (0, 0, 0.21)", "valence_split_off_energy_eV": 0.14, "valence_spin_splitting_meV": 0, "valence_spin_splitting_coefficient_α_eV_Å": "under 0.05", "conduction_spin_splitting_meV": 0}, "ground_state": {"method": "r²SCAN", "program": "dft", "energy_above_hull_meV_per_atom": 29, "magnetic_order": "none"}, "notes_on_the_results": {"notes": ["Without the coupling, the valence edge at Γ has three levels within 112 meV. With it, the second pair of levels there lies 55 meV lower than the first, and the third 197 meV lower. That fits one threefold level which the crystal field has split, with a split-off energy of 136 meV, though the levels' orbitals weren't examined.", "Without the coupling, the conduction edge isn't a threefold level that lies clear of the other bands, so it gets no split-off energy.", "Spins at the valence edge: the band's two branches lie within 1 meV of each other. Near Γ they have no splitting that is linear in k, or one with a coefficient under 0.05 eV Å.", "Spins at the conduction edge: the band's two branches lie within 1 meV of each other. The edge is a valley away from the k-points at which time reversal makes them meet, so it has no linear coefficient."]}, "run_times": {"this_property": ["r²SCAN+SOC single point with band energies (4 atoms, 245 k-points, with a search for the band edges over many further k-points): 14 s on 4 vCPUs (AMD EPYC)."]}}